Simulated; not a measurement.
{"formula": "NdEuCuS3", "space_group": "Pnma", "property": "band gap", "method": {"name": "HSE06, without phonons or spin–orbit coupling", "program": "our DFT code", "known_error": "In our tests on three rock-salt chalcogenides of divalent europium, HSE06's gap was 1 to 1.5 eV narrower than the measured one, and we have no test on its other compounds."}, "notes": ["With divalent europium this gap depends on the code: VASP's is usually about 0.3 eV narrower than our DFT code's.", "Real 4f levels can lie within the gap, and absorb light below it.", "HSE06 with spin–orbit coupling isn't set up here for magnets.", "Coordinates of k are in the reciprocal axes of the conventional cell.", "The remaining notes are on the crystal's structure and ground state.", "Nd is calculated as trivalent, with its 4f electrons held in the core, so their moment and levels are left out. Its PAW file is pslibrary's, regenerated with an added f projector that was set by agreement with VASP.", "r²SCAN can make the volume of a compound of divalent Eu 5% too small.", "r²SCAN puts europium's filled 4f states too high, so the real gap may be much wider than r²SCAN's.", "r²SCAN can choose the wrong magnetic order, or give one to a crystal that really has none."], "caution": "The crystal's structure or ground state is in some doubt; see the notes after the results.", "structure": {"cell": {"a": 11.066, "b": 4.037, "c": 11.425}, "sites": [["Nd", "4c", 0.0136, 0.25, 0.1827], ["Eu", "4c", 0.1825, 0.25, 0.5056], ["Cu", "4c", 0.2571, 0.25, 0.7845], ["S", "4c", 0.1173, 0.25, 0.9413], ["S", "4c", 0.2787, 0.25, 0.1925], ["S", "4c", 0.4497, 0.25, 0.8615]], "relaxed_in": "r²SCAN", "starting_structure": "a calculated one from the Materials Project"}, "values": {"band_gap_eV": 1.2, "gap_type": "indirect, but nearly direct", "valence_top_at": "zone-boundary point k = (0.5, 0, 0)", "conduction_bottom_at": "Γ", "least_direct_gap_eV": 1.21, "least_direct_gap_at": "Γ", "band_gap_with_spin_orbit_eV": null}, "ground_state": {"method": "r²SCAN", "program": "our DFT code", "energy_above_hull_meV_per_atom": 0, "band_gap_eV": 0.11, "magnetic_order_without_the_4f_moments_of_Nd": "antiferromagnetic", "kind_of_order_is_decided_in_this_method": false}, "notes_on_the_results": {"notes": ["At their nearest, the two edges' k-points lie 0.28 Å⁻¹ apart.", "The remaining notes are on the crystal's structure and ground state.", "Learned potentials relaxed some other structures of this formula and put them higher, and DFT didn't calculate them, so one may still be lower.", "The magnetic order is undecided, since the lowest states are too close to rank with confidence."]}, "run_times": {"this_property": ["Our DFT code, HSE06 single point with band energies (24 atoms, 20 k-points, bands at 8 k-points, spin-polarised): 21 min on 16 vCPUs (AMD EPYC)."]}}